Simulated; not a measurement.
{"formula": "YAl3(BO3)4", "space_group": "R32", "property": "sound speeds, the Debye temperature, and rough estimates of the thermal conductivity", "method": {"name": "Christoffel's equation for sound, starting from the crystal as relaxed in vdW-DF-cx", "program": "VASP 6.6.1", "run_in": "vdW-DF-cx", "by_quantity": ["Debye temperature, longitudinal speed of sound, transverse speed of sound: vdW-DF-cx, from the elastic constants"], "in_general": "The elastic constants, from strained cells in the ground state's own method, give the speeds and the Debye temperature. Cahill's model gives the conductivity of a glass, and Slack's formula a rough one for the crystal, with no scattering calculated and the anharmonicity guessed from Poisson's ratio. In our test on 51 measured crystals, with r²SCAN's elastic constants, Slack's was typically off by a factor of 2.6, either way. The ground state's own program gives the stresses. Our own scripts fit the elastic constants to them, and apply the published formulas.", "as_run": ["These runs relaxed the crystal again, and strained it, with the PAW file Y_sv."]}, "values": {"longitudinal_sound_speed_of_a_polycrystal_in_km/s": 9.1, "shear_sound_speed_of_a_polycrystal_in_km/s": 4.77, "Debye_mean_of_the_sound_speeds_in_km/s": 5.26, "highest_sound_speed_in_any_direction_in_km/s": 10.42, "lowest_sound_speed_in_any_direction_in_km/s": 3.79, "acoustic_impedance_of_a_polycrystal_in_MRayl": 33.8, "Debye_temperature_from_the_elastic_constants_in_K": 751, "least_lattice_thermal_conductivity_at_300_K_by_Cahill's_model_in_W/(m_K)": 1.61, "lattice_thermal_conductivity_at_300_K_by_Slack's_formula_in_W/(m_K)": 7.3}, "structure": {"cell": {"a": 9.328, "c": 7.218}, "sites": [["Y", "3a", 0, 0, 0], ["Al", "9d", 0.4445, 0, 0], ["B", "3b", 0, 0, 0.5], ["B", "9e", 0.5567, 0, 0.5], ["O", "9e", 0.1489, 0, 0.5], ["O", "9e", 0.4082, 0, 0.5], ["O", "18f", 0.033, 0.8167, 0.1873]], "relaxed_in": "vdW-DF-cx", "starting_structure": "a calculated one from the Materials Project"}, "notes_on_the_results": {"notes": ["Sound, from the elastic constants by VASP's vdW-DF-cx: in a polycrystal 9.10 km/s lengthwise and 4.77 in shear, from a bulk modulus of 195 GPa, a shear modulus of 84.3 GPa and a density of 3.71 g/cm³. Its acoustic impedance is 33.8 MRayl.", "The three waves' speeds in km/s are 10.31, 5.51 and 3.79 along a; 8.34, 4.35 and 4.35 along c. Over all directions they range from 3.79 to 10.42.", "Debye temperature: 751 K, from a mean speed of 5.26 km/s, which is over the single crystal's directions and weights the slowest waves most.", "Cahill's model gives 1.61 W/(m K) at 300 K for the conductivity that its lattice would have as a glass, which is roughly the least that it could have.", "Slack's formula gives 7.3 W/(m K) at 300 K, for 20 atoms in the primitive cell and a Grüneisen parameter of 1.84, which is only guessed from Poisson's ratio, 0.31. No scattering of phonons was calculated.", "These runs relaxed the crystal again, and strained it, with the PAW file Y_sv. The structure given here is from a relaxation with Y_sv_GW, and its volume is within 0.1% of theirs."]}, "run_times": {"this_calculation": ["VASP, vdW-DF-cx single point for the elastic constants, 2 runs (20 atoms): 37 s (3×3×3 k-mesh, spin-polarised, light settings) and 53 s (5×5×5 k-mesh) on 32 vCPUs (AMD EPYC).", "VASP, vdW-DF-cx relaxation for the elastic constants (20 atoms, 3×3×3 k-mesh, 3 steps): 68 s on 32 vCPUs (AMD EPYC).", "The learned potential PET-OMat, finite-difference Hessian to precondition DFT's relaxation for the elastic constants, 5 runs (20 atoms): 8 to 12 s each on 4 vCPUs (Intel Xeon), summing to 45 s.", "VASP, vdW-DF-cx relaxation in a fixed cell for the elastic constants, 5 runs (20 atoms, 100 k-points): from 66 s (2 steps) to 2.7 min (3 steps) on 32 vCPUs, summing to 11 min.", "Together these used 7.3 vCPU-hours."]}}